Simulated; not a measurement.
{"formula": "BaWO4", "space_group": "I4_1/a", "property": "relaxed structure and formation energy", "method": {"name": "r²SCAN", "program": "dft", "known_error": "On oxides and halides in our tests, it missed measured formation enthalpies by 0.07 eV per atom and volumes by 1% on average. Its competing phases and elements may have used one too. Put on one zero, their energies agreed within 0.13 meV per atom in nine of ten, but about one magnetic run in fifty ended in another state."}, "notes": ["The values with spin–orbit coupling rest on a further run, with no atom moved. All the others leave it out.", "The hull is built from a list of measured and predicted phases of these elements, in the same method. Most of those were relaxed by a learned potential and then loosely by DFT, which in a few left the potential's cell as it was.", "In our tests the cohesive energies of 22 transition metals missed by 0.4 eV per atom on average, and a compound carries its elements' errors in proportion.", "The formation energy is relative to bcc Ba, bcc W and O₂ molecules.", "In a wide-gap oxide of Ti, V, Nb, Ta, Mo or W, the gap in r²SCAN is typically 0 to 15% below the measured edge of absorption, by our tests."], "structure": {"origin_choice": 2, "cell": {"a": 5.644, "c": 12.683}, "sites": [["Ba", "4a", 0, 0.25, 0.125], ["W", "4b", 0, 0.25, 0.625], ["O", "16f", 0.125, 0.0197, 0.7036]], "relaxed_in": "r²SCAN", "before_relaxation": {"source": "a calculated one from the Materials Project", "space_group": "C2/c", "cell": {"a": 8.123, "b": 12.732, "c": 5.708, "beta": 134.6}, "sites": [["Ba", "4e", 0, 0.1263, 0.25], ["W", "4e", 0, 0.621, 0.25], ["O", "8f", 0.1339, 0.2985, 0.6581], ["O", "8f", 0.2259, 0.4569, 0.1163]]}}, "values": {"formation_energy_eV_per_atom": -2.875, "energy_above_hull_meV_per_atom": 0, "cohesive_energy_eV_per_atom": 6.44, "band_gap_eV": 5.25, "gap_is_direct": false, "least_direct_gap_eV": 5.29, "density_g_per_cm3": 6.33, "volume_Å3_per_atom": 16.83, "magnetic_order": "none", "formation_energy_with_spin_orbit_eV_per_atom": -2.867, "band_gap_with_spin_orbit_eV": 5.2, "least_direct_gap_with_spin_orbit_eV": 5.24, "dimensions_of_bonding": 3, "is_polar": false, "nearest_neighbours_Å": {"W–O": 1.78, "Ba–O": 2.75}, "neighbours": {"Ba": "8 O (4 at 2.75 and 4 at 2.79 Å) [BaO₈ triangular dodecahedron]", "W": "4 O at 1.78 Å [WO₄ tetrahedron]", "O": "1 W at 1.78 Å and 2 Ba at 2.75 and 2.79 Å"}, "shortest_distances_of_other_pairs_Å": {"Ba–W": 3.99}, "lowest_mixture_of_other_formulas": [{"formula": "Ba3W2O9", "space_group": "R-3c", "share_of_atoms": 0.778, "formation_energy_eV_per_atom": -2.919, "structure_is_from": "the Materials Project"}, {"formula": "WO3", "space_group": "Pbcn", "share_of_atoms": 0.222, "formation_energy_eV_per_atom": -2.313, "structure_is_from": "the Materials Project"}], "energy_above_that_mixture_meV_per_atom": -91}, "measured": ["The measured bulk modulus is 57 GPa, by high-pressure x-ray diffraction, on a powder (Panchal et al., arXiv:cond-mat/0310236, 2003).", "The measured pressure of the first change of structure is 7.1 GPa, to the monoclinic fergusonite structure, at room temperature, by x-ray diffraction, on a powder (Errandonea et al., arXiv:cond-mat/0602632, 2006).", "The measured melting point is 1748 K, by quenching in sealed capsules (Chang et al., Journal of the American Ceramic Society, 1966).", "The measured thermal conductivity of the lattice is 2.26 W/(m K), along c, at 323 K, by the laser flash method, on a single crystal (Ge et al., Journal of Applied Physics, 2005).", "The measured thermal conductivity of the lattice is 2.32 W/(m K), in the basal plane, at 323 K, by the laser flash method, on a single crystal (Ge et al., Journal of Applied Physics, 2005).", "The measured highest Raman-active phonon that isn't an LO mode is 926 cm⁻¹, the highest Raman-active mode, at room temperature, by Raman scattering, on a single crystal (Manjón et al., arXiv:cond-mat/0605647, 2006).", "The measured static permittivity is 8.4, by microwave dielectric measurement, on a dense ceramic (Cheng et al., Journal of Alloys and Compounds, 2013).", "Measured: density 6.35 g/cm³ (tetragonal).", "Measured: density 6.4 g/cm³ (tetragonal).", "Measured: formation enthalpy -407.7 kcal/mol (298 K).", "Measured: formation enthalpy -407 kcal/mol (298 K).", "Measured: formation enthalpy -402 kcal/mol (298 K)."], "notes_on_the_results": {"notes": ["DFT reaches this structure both by itself and after a learned potential has taken the relaxation's first steps. No distortion of lower symmetry was looked for, except any that an order of spins or orbitals brings, so the crystal may be unstable against one.", "The crystal's relaxation began in space group C2/c with 12 atoms in the primitive cell, and ended within 0.03 Å of the higher symmetry of space group I4_1/a.", "Through its 8 O, Ba shares edges with 4 Ba, and corners with 8 W. Through its 4 O, W shares corners with 8 Ba.", "Another structure of this formula, one from the Materials Project in space group P2_1/c, lies 35 meV per atom above the crystal.", "The relaxed crystal is itself among the listed phases, one from the Materials Project, and the Materials Project or the COD lists a sample in that entry's space group, which needn't be the relaxed crystal's.", "No moments survive from a start with parallel spins.", "The band gap is indirect, from Γ to the zone-boundary point k = (0, 0, 1). The least direct gap lies at Γ. Here k is in the reciprocal axes of the conventional cell."]}, "run_times": {"relaxation_and_ground_state": ["r²SCAN single point, 3 runs (12 atoms): from 7 s (32 k-points) to 8 s (45 k-points, spin-polarised) on 4 vCPUs (AMD EPYC), summing to 23 s.", "r²SCAN relaxation, 2 runs (12 atoms): 11 s (32 k-points, 5 steps) and 13 s (45 k-points, 7 steps) on 4 vCPUs (AMD EPYC).", "r²SCAN relaxation (12 atoms, 180 k-points, 2 steps): 6 s on 16 vCPUs (AMD EPYC).", "r²SCAN single point with band energies (12 atoms, 45 k-points, bands at 85 k-points): 4 s on 16 vCPUs (AMD EPYC).", "r²SCAN single point with band energies (12 atoms, 45 k-points, bands at 10 k-points): 8 s on 4 vCPUs (AMD EPYC).", "r²SCAN+SOC single point with band energies (12 atoms, 32 k-points, bands at 10 k-points): 6 s on 16 vCPUs (AMD EPYC).", "Together these used 7.9 vCPU-minutes."]}}